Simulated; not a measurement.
{"material": "amorphous SiO₂/largely crystalline HfO₂ with an oxide layer of 75% W and 25% Yb", "family": "dipole layers between amorphous silica and largely crystalline hafnia", "design": {"dopant": "W", "codopant": "Yb", "share": 25}, "added_cations_1e14_per_cm2": {"W": 5.44, "Yb": 1.81}, "method": "Learned potentials made this structure. NEP89 quenched the two films, and PET-MAD relaxed them, and then, with every mass set to 25 u, melted the middle of the stack at 5000 K, held it at 3200 K for 4.5 ps, cooled it to 1400 K in 9 ps and then to 100 K, and relaxed it. r²SCAN in VASP at 420 eV (PAW, Γ point, dipole correction) then relaxed it for up to 12 steps, towards 0.12 eV/Å. Atoms tagged 0 stayed where the potentials put them, and those tagged 2 moved as one body. A threshold shift is the vacuum step of a blank, which is the same stack with a layer of HfO₂, less this stack's. The learned potential is poor for open 4f shells, so it melted Lu in place of Yb, and only the DFT relaxation tells the two apart. There Yb is trivalent, with its 4f electrons held in the core, so their levels are left out of the gap. Our DFT code has no PAW file of Eu, Gd or Yb with 4f in the core, so VASP calculated these cells. The undoped ones are our DFT code's.", "check_against_measurements": "This method missed its check: for six elements, differences between mean shifts were 0.32 V off, where 0.25 was allowed and predicting no change gives 0.44. That supports a large change's direction, and not its size. The other quantities are unchecked. No measured shift was compared for W. No measured shift was compared for Yb.", "limits": "There is no silicon channel, gate metal or fixed charge, and the layer was put at the interface by hand. The potentials have no explicit long-range electrostatics. PET-MAD's energies favour large dipoles more than r²SCAN's do, so it probably exaggerates differences between layers. The slab's free faces can set its gap. The melt's height is fixed by an assumed volume for each oxide, which the added thickness mostly repeats.", "note": "This is one small glass. Its step scatters from glass to glass by 0.6 to 1.2 V, depending on the layer, so only the mean of many is a prediction. A state's shares are of its weight inside VASP's PAW spheres, and another division would give other shares.", "zero_of_the_shifts": "The blank only adds HfO₂ to HfO₂, which should shift nothing, yet its vacuum step lies 0.26 ± 0.05 V from that of the stack with no layer, for an unknown cause. So the zero of these shifts is unsure by about that much, and those from the blank were mostly more negative than the measured ones. This layer's mean shift is negative from the blank and positive from the stack with no layer, so the calculation doesn't show which way it moves a threshold.", "threshold_shift_of_all_cells_V": {"mean": -0.183, "standard_error": 0.09, "cells": 126, "mean_from_the_stack_with_no_layer": 0.083}, "r2SCAN": {"vacuum_step_hafnia_less_silica_eV": -1.77, "slab_gap_eV": 3.256, "highest_filled_state_shares": {"O": 0.92, "Si": 0.0, "Hf": 0.06, "W": 0.01, "Yb": 0.01}, "lowest_empty_state_shares": {"O": 0.25, "Si": 0.0, "Hf": 0.02, "W": 0.72, "Yb": 0.02}, "threshold_shift_V": 0.348, "largest_force_left_eV_per_angstrom": 0.449, "dopants": {"W": {"effective_coordination_number": 4.19, "oxygen_bond_angstrom": 1.819, "share_of_its_oxygens_on_Si": 0.08, "share_of_its_oxygens_on_Hf": 0.33}, "Yb": {"effective_coordination_number": 5.95, "oxygen_bond_angstrom": 2.25, "share_of_its_oxygens_on_Si": 0.0, "share_of_its_oxygens_on_Hf": 0.38}}, "Si_O_Si_bridges": 47, "oxygens_on_one_Si": 2, "O_O_bonds": 0}, "structure_from_the_learned_potentials": {"cell_angstrom": [10.5, 10.5, 31.0], "elements": "O O Si O O O O O O Si Si O Si Si Si O O O Si O O O Si O O O Si Si O O Si O O O Si O Si O O Si O O O O O Si O Si O Si Si O O Si Si Si O O O O O Si O O O O Si Si O O O O Hf Hf O Hf O O Hf O Hf O O Hf Hf O Hf O Hf O O O O O O Hf O O O O O Hf O Hf O O Hf Hf O O Hf O O O O O O O O O Hf O O O O Hf O O Hf Hf Hf O O Hf O Hf Hf O O O O O Hf O O W O O O O O O O W O O W Yb O O Yb O W O O O O W W O O O O", "tags": "10000100011111010100010000011110100100011101110110011100100100010010101011121212111122212122221111112211112121212221212212112212111122222222112211111111111111111111111111111", "positions_angstrom": [[5.207, 4.414, 10.479], [2.27, 1.735, 8.685], [4.449, 5.534, 6.488], [8.019, 7.15, 5.495], [8.524, 3.012, 6.719], [9.954, 5.37, 10.639], [5.318, 6.712, 5.747], [0.569, 9.319, 8.935], [6.514, 10.289, 7.985], [2.915, 0.788, 9.819], [2.244, 7.77, 12.118], [5.786, 8.469, 9.948], [0.001, 2.614, 12.842], [1.979, 0.317, 12.575], [6.81, 8.898, 8.803], [8.852, 2.667, 13.254], [5.598, 1.404, 6.122], [8.322, 9.058, 9.431], [6.651, 0.181, 6.387], [6.735, 7.722, 7.693], [9.37, 0.597, 8.139], [3.483, 0.912, 12.969], [8.494, 4.187, 7.832], [1.124, 5.967, 8.611], [9.398, 8.479, 7.186], [2.342, 7.92, 7.464], [1.857, 1.486, 7.097], [9.498, 3.796, 10.45], [4.262, 1.377, 10.517], [2.17, 6.367, 13.017], [7.429, 2.978, 12.432], [7.057, 4.287, 8.532], [3.595, 3.929, 12.595], [2.818, 5.676, 6.394], [5.484, 4.293, 8.877], [0.984, 3.899, 13.197], [4.62, 2.615, 6.62], [8.17, 0.663, 5.95], [8.886, 5.684, 7.416], [5.295, 8.558, 11.467], [5.68, 8.428, 15.006], [4.813, 6.045, 12.655], [1.88, 10.378, 6.866], [3.752, 8.068, 11.565], [10.449, 2.742, 11.209], [0.927, 5.958, 10.212], [4.791, 5.529, 8.083], [2.172, 4.769, 12.497], [5.432, 10.044, 11.995], [1.972, 9.331, 8.099], [1.638, 6.504, 7.144], [7.991, 3.473, 10.98], [2.52, 1.874, 17.817], [5.031, 4.564, 12.092], [9.27, 1.555, 6.815], [6.573, 7.714, 6.073], [1.24, 7.424, 10.868], [0.367, 1.914, 6.538], [4.869, 4.063, 5.888], [6.217, 1.847, 12.325], [4.868, 2.918, 8.222], [9.285, 6.987, 6.534], [3.149, 9.836, 9.091], [6.423, 4.191, 12.89], [9.59, 3.572, 8.86], [6.321, 9.27, 5.6], [4.838, 1.014, 12.009], [9.541, 9.507, 8.442], [1.838, 0.52, 10.981], [3.066, 2.214, 6.3], [1.979, 4.916, 10.88], [0.346, 6.641, 6.142], [5.104, 4.334, 21.34], [8.322, 4.5, 21.457], [10.238, 0.47, 21.841], [3.125, 0.701, 23.968], [8.4, 8.266, 19.598], [8.374, 9.792, 23.489], [4.836, 9.316, 21.381], [6.623, 7.388, 25.502], [10.28, 1.611, 20.123], [1.82, 7.54, 16.156], [10.117, 5.732, 21.86], [6.493, 1.601, 20.068], [10.124, 5.948, 23.979], [3.12, 4.574, 25.453], [8.378, 3.284, 25.075], [5.511, 5.179, 19.584], [4.876, 8.535, 25.073], [8.418, 0.813, 19.988], [1.376, 7.064, 23.687], [4.873, 1.819, 23.682], [4.875, 7.067, 23.684], [3.122, 9.825, 25.436], [8.377, 5.732, 19.928], [8.252, 9.609, 21.265], [1.235, 0.23, 19.639], [4.794, 7.474, 20.478], [4.565, 2.535, 20.608], [10.045, 8.463, 21.505], [10.123, 7.387, 25.502], [3.125, 5.948, 23.979], [3.144, 0.375, 21.726], [1.212, 4.321, 21.387], [6.555, 0.472, 21.894], [6.854, 3.153, 21.413], [6.624, 5.951, 23.976], [3.176, 1.317, 19.747], [10.128, 2.134, 25.496], [3.176, 5.288, 21.646], [8.375, 8.538, 25.074], [10.187, 6.643, 17.952], [8.38, 4.543, 23.496], [1.379, 1.818, 23.677], [1.37, 9.79, 23.489], [9.892, 3.268, 21.178], [6.627, 9.83, 25.445], [2.89, 8.253, 21.755], [4.88, 9.791, 23.49], [10.129, 4.576, 25.453], [1.331, 9.532, 21.367], [3.125, 2.131, 25.502], [6.615, 5.7, 21.872], [3.227, 7.021, 18.193], [4.87, 4.54, 23.496], [4.874, 3.284, 25.077], [0.724, 2.484, 15.519], [6.625, 4.577, 25.447], [2.9, 6.886, 20.246], [6.687, 7.036, 19.89], [10.022, 6.992, 20.044], [6.748, 8.328, 21.61], [8.373, 7.067, 23.685], [10.126, 0.699, 23.969], [6.624, 2.137, 25.498], [1.375, 8.534, 25.073], [6.624, 0.702, 23.97], [3.127, 7.384, 25.505], [10.124, 9.828, 25.444], [8.376, 1.818, 23.682], [4.43, 4.723, 17.327], [10.086, 5.605, 15.24], [1.377, 3.283, 25.075], [1.375, 4.539, 23.494], [3.66, 9.761, 19.443], [3.266, 5.971, 16.655], [7.097, 3.142, 18.732], [0.819, 10.366, 16.724], [7.186, 6.323, 14.811], [1.904, 4.952, 16.479], [7.164, 5.994, 17.609], [3.959, 9.691, 16.873], [10.149, 2.185, 18.155], [5.374, 9.943, 17.941], [6.113, 10.023, 19.8], [6.79, 10.127, 16.895], [0.04, 6.92, 16.22], [2.158, 9.112, 17.865], [1.74, 2.646, 20.461], [1.824, 9.185, 12.868], [7.301, 7.989, 16.475], [5.899, 8.099, 18.186], [0.919, 1.636, 16.986], [1.319, 8.142, 19.703], [4.245, 6.269, 15.141], [6.384, 7.849, 12.48], [1.256, 5.605, 19.915], [6.315, 4.403, 17.684], [5.78, 6.956, 14.022], [6.554, 3.744, 16.129], [0.745, 1.192, 13.199], [5.063, 1.26, 18.493], [9.351, 8.207, 15.866]]}, "structure_after_r2SCAN": {"cell_angstrom": [10.5, 10.5, 31.0], "elements": "O O Si O O O O O O Si Si O Si Si Si O O O Si O O O Si O O O Si Si O O Si O O O Si O Si O O Si O O O O O Si O Si O Si Si O O Si Si Si O O O O O Si O O O O Si Si O O O O Hf Hf O Hf O O Hf O Hf O O Hf Hf O Hf O Hf O O O O O O Hf O O O O O Hf O Hf O O Hf Hf O O Hf O O O O O O O O O Hf O O O O Hf O O Hf Hf Hf O O Hf O Hf Hf O O O O O Hf O O W O O O O O O O W O O W Yb O O Yb O W O O O O W W O O O O", "tags": "10000100011111010100010000011110100100011101110110011100100100010010101011121212111122212122221111112211112121212221212212112212111122222222112211111111111111111111111111111", "positions_angstrom": [[5.275, 4.433, 10.503], [2.27, 1.735, 8.685], [4.449, 5.534, 6.488], [8.019, 7.15, 5.495], [8.524, 3.012, 6.719], [10.032, 5.355, 10.665], [5.318, 6.712, 5.747], [0.569, 9.319, 8.935], [6.514, 10.289, 7.985], [2.956, 0.789, 9.817], [2.365, 7.745, 12.135], [5.762, 8.539, 9.935], [0.084, 2.569, 12.783], [2.076, 0.311, 12.604], [6.81, 8.898, 8.803], [8.952, 2.6, 13.224], [5.598, 1.404, 6.122], [8.323, 9.052, 9.431], [6.651, 0.181, 6.387], [6.735, 7.722, 7.693], [9.37, 0.597, 8.139], [3.573, 0.921, 12.972], [8.494, 4.187, 7.832], [1.124, 5.967, 8.611], [9.398, 8.479, 7.186], [2.342, 7.92, 7.464], [1.857, 1.486, 7.097], [9.557, 3.793, 10.447], [4.368, 1.252, 10.508], [2.264, 6.353, 13.056], [7.513, 2.912, 12.426], [7.057, 4.287, 8.532], [3.701, 4.005, 12.632], [2.818, 5.676, 6.394], [5.484, 4.293, 8.877], [1.049, 3.854, 13.175], [4.62, 2.615, 6.62], [8.17, 0.663, 5.95], [8.886, 5.684, 7.416], [5.412, 8.485, 11.492], [6.599, 8.217, 14.945], [5.111, 6.087, 12.743], [1.88, 10.378, 6.866], [3.881, 7.963, 11.591], [10.518, 2.707, 11.159], [1.001, 5.948, 10.223], [4.791, 5.529, 8.083], [2.247, 4.76, 12.52], [5.47, 9.93, 12.159], [1.972, 9.331, 8.099], [1.638, 6.504, 7.144], [8.059, 3.483, 10.999], [4.179, 1.755, 17.856], [5.14, 4.605, 12.132], [9.27, 1.555, 6.815], [6.573, 7.714, 6.073], [1.348, 7.403, 10.89], [0.367, 1.914, 6.538], [4.869, 4.063, 5.888], [6.323, 1.768, 12.29], [4.868, 2.918, 8.222], [9.285, 6.987, 6.534], [3.149, 9.836, 9.091], [6.509, 4.108, 12.943], [9.59, 3.572, 8.86], [6.321, 9.27, 5.6], [4.933, 0.93, 12.016], [9.541, 9.507, 8.442], [1.905, 0.548, 11.015], [3.066, 2.214, 6.3], [2.054, 4.905, 10.898], [0.346, 6.641, 6.142], [6.712, 4.279, 21.338], [9.902, 4.461, 21.46], [11.834, 0.464, 21.848], [4.705, 0.624, 23.974], [9.975, 8.244, 19.739], [9.955, 9.716, 23.495], [6.428, 9.266, 21.405], [8.203, 7.311, 25.508], [11.877, 1.582, 20.109], [3.21, 7.32, 16.253], [11.681, 5.68, 21.893], [8.111, 1.546, 20.061], [11.704, 5.872, 23.985], [4.701, 4.497, 25.459], [9.958, 3.207, 25.081], [7.175, 5.141, 19.616], [6.456, 8.458, 25.079], [10.025, 0.778, 20.0], [2.956, 6.988, 23.693], [6.453, 1.742, 23.688], [6.455, 6.99, 23.69], [4.702, 9.748, 25.442], [9.947, 5.719, 19.947], [9.824, 9.586, 21.304], [2.83, 0.19, 19.677], [6.381, 7.425, 20.517], [6.176, 2.495, 20.588], [11.638, 8.454, 21.592], [11.703, 7.31, 25.508], [4.705, 5.871, 23.985], [4.716, 0.358, 21.76], [2.791, 4.275, 21.393], [8.147, 0.436, 21.9], [8.452, 3.111, 21.394], [8.204, 5.874, 23.982], [4.773, 1.273, 19.792], [11.708, 2.057, 25.502], [4.769, 5.229, 21.662], [9.955, 8.461, 25.08], [11.665, 6.826, 18.082], [9.96, 4.466, 23.502], [2.959, 1.741, 23.683], [2.95, 9.713, 23.495], [11.477, 3.258, 21.112], [8.207, 9.753, 25.451], [4.49, 8.241, 21.813], [6.46, 9.714, 23.496], [11.709, 4.5, 25.459], [2.915, 9.514, 21.407], [4.705, 2.054, 25.508], [8.201, 5.653, 21.892], [4.733, 6.977, 18.288], [6.45, 4.464, 23.502], [6.454, 3.207, 25.083], [2.528, 2.284, 15.452], [8.205, 4.5, 25.453], [4.481, 6.864, 20.347], [8.278, 7.029, 19.958], [11.588, 6.99, 20.159], [8.311, 8.302, 21.672], [9.953, 6.99, 23.691], [11.707, 0.622, 23.975], [8.205, 2.06, 25.504], [2.955, 8.457, 25.079], [8.205, 0.625, 23.976], [4.707, 7.308, 25.511], [11.704, 9.751, 25.45], [9.956, 1.741, 23.688], [5.901, 4.6, 17.526], [11.514, 5.289, 15.646], [2.957, 3.206, 25.081], [2.955, 4.462, 23.5], [5.256, 9.719, 19.523], [4.615, 5.743, 16.884], [8.694, 3.076, 18.733], [2.352, 10.28, 16.816], [8.15, 6.254, 14.318], [3.29, 4.67, 17.016], [8.689, 5.852, 17.339], [5.466, 9.572, 16.98], [11.81, 2.2, 18.154], [6.953, 9.836, 17.949], [7.74, 9.932, 19.806], [8.199, 9.923, 16.682], [1.389, 6.824, 16.302], [3.664, 9.022, 17.962], [3.342, 2.612, 20.471], [1.967, 9.171, 12.876], [8.51, 7.757, 16.152], [7.529, 7.979, 18.174], [2.576, 1.564, 16.998], [2.892, 8.115, 19.815], [5.409, 5.905, 15.236], [6.701, 7.782, 12.264], [2.823, 5.604, 19.983], [7.829, 4.296, 17.666], [6.538, 6.801, 13.87], [7.866, 3.499, 16.146], [0.829, 1.179, 13.234], [6.719, 1.159, 18.488], [10.598, 7.954, 15.707]]}, "run_times": ["melt and quench of 2 cells with the learned potential PET-MAD, 64 runs (173 atoms): 2,274 to 6,916 s each on 4 vCPUs (AMD EPYC, Intel Xeon).", "r²SCAN relaxation in VASP, 128 runs (173 atoms): 1,358 to 14,206 s each on 16 vCPUs (AMD EPYC, Intel Xeon).", "HSE06 single point in VASP, 4 runs (173 atoms): 2,264 to 3,886 s each on 16 vCPUs (AMD EPYC, Intel Xeon)."]}